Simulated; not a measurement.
{"formula": "Y4CoCu3", "space_group": "Pmm2", "property": "orbital make-up of the electronic states", "method": {"name": "r²SCAN, with Löwdin's projections of the states", "program": "our DFT code", "known_error": "In our tests on 61 crystals, our DFT code and VASP agreed within 0.05 eV on a centre and 1 point on a share nine times in ten, but another choice of orbitals often changes a share by 10 to 60% of itself, and typically moves a centre by 0.1 eV, or by 0.3 for an early metal's d and 0.7 for a metal's p."}, "notes": ["Our DFT code projects the states on free atoms' orbitals, made orthogonal by Löwdin's method, and our own script averages over energy, so counts and shares are approximate.", "A shell's centre is the mean energy of the middle 80% of its filled states, over all its element's atoms, and its marks are the means around their 10% and 90% points. Its count includes its share of the bonds, so a formally empty shell has one too.", "Energies are from the Fermi level, and states are counted down to −12 eV, or −17 for Y 4d. A shell may have gaps between its marks, so its centre is a mean and needn't be a level. Weight in a distant band can pull a mark far out, and the centre too.", "Densities of states are of both spins, and are converged to about 5%, except beside narrow peaks and in dips. Those at the Fermi level are averaged over about 0.1 eV, so beside a steep edge they take in its tail.", "The rest of the states lies in shells that aren't named, such as most elements' outer s, or in no orbital, as between the atoms. Most metals' empty p shells aren't projected on, so their neighbours' counts and shares take in part of that weight.", "The d shell of Y is wide enough to take in part of the neighbours' states, so its weight in the filled states and at the Fermi level can be too high.", "The remaining notes are on the crystal's structure and ground state.", "r²SCAN puts the magnetic metals Cr, Fe and Co too low in energy beside many of their compounds, so one that has been made can seem unstable, most of all where that element is among its competing phases.", "r²SCAN can give a metal moments that are too large, or that the real one lacks, and can choose the wrong order."], "caution": "The crystal's structure or ground state is in some doubt; see the notes after the results.", "values": {"filled_shells": {"Y 4d": {"electrons_per_atom": 2.2, "centre_eV": -1.83, "lower_mark_eV": -4.0, "upper_mark_eV": -0.3}, "Co 3d": {"electrons_per_atom": 7.9, "centre_eV": -1.74, "lower_mark_eV": -2.9, "upper_mark_eV": -0.7}, "Cu 3d": {"electrons_per_atom": 9.7, "centre_eV": -3.38, "lower_mark_eV": -3.9, "upper_mark_eV": -2.7}}, "states_at_the_fermi_level_per_eV_per_atom": 0.68, "mean_states_per_eV_per_atom_in_ranges_from_the_fermi_level": {"−1.5 to 0 eV": 0.81, "−0.3 to 0 eV": 0.65, "0 to 0.3 eV": 0.79, "0 to 1.5 eV": 0.94}, "shares_at_the_fermi_level_percent": {"Y 4d": 64, "Co 3d": 10, "Cu 3d": 4, "the rest": 23}, "states_at_the_fermi_level_per_eV_per_atom_of_its_element": {"Y 4d": 0.87, "Co 3d": 0.52, "Cu 3d": 0.067}}, "structure": {"cell": {"a": 3.726, "b": 4.435, "c": 10.272}, "sites": [["Y", "1a", 0, 0, 0], ["Y", "1b", 0, 0.5, 0.2871], ["Y", "1c", 0.5, 0, 0.5124], ["Y", "1d", 0.5, 0.5, 0.7854], ["Co", "1a", 0, 0, 0.7197], ["Cu", "1b", 0, 0.5, 0.5766], ["Cu", "1c", 0.5, 0, 0.2148], ["Cu", "1d", 0.5, 0.5, 0.0781]], "relaxed_in": "r²SCAN", "starting_structure": "a calculated one from the Alexandria database"}, "ground_state": {"method": "r²SCAN", "program": "our DFT code", "energy_above_hull_meV_per_atom": 28, "magnetic_order": "ferromagnetic", "kind_of_order_is_decided_in_this_method": false}, "notes_on_the_results": {"notes": ["Within 1.5 eV of the Fermi level the density of states, per eV and atom and averaged over about 0.1 eV, is highest (1.14) at +0.70 eV. Within 1.5 eV of the Fermi level it is lowest (0.58) at −1.40 eV.", "The remaining notes are on the crystal's structure and ground state.", "The magnetic order is undecided, since the lowest states are too close to rank with confidence."]}, "run_times": {"this_property": ["Our DFT code, r²SCAN single point with density of states (8 atoms, 320 k-points, 1,890-point k-mesh for the density of states, spin-polarised): 1.9 min on 16 vCPUs (AMD EPYC)."]}}